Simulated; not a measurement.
{"formula": "C12H24HgI2O6", "space_group": "C2/m", "property": "refractive index and optical absorption", "method": {"name": "r²SCAN+rVV10 by independent particles, moved to HSE06's gap, without excitons, local fields, phonons or spin–orbit coupling", "program": "dft", "known_error": "In our tests on three crystals of molecules or rare-gas atoms the refractive index was 6 to 9% too high, partly because their relaxed cells are denser than the measured ones."}, "notes": ["The onsets rest on HSE06's gap, which is too narrow in such crystals, and leave out excitons, which lower a real edge and so take back much of that error, or reverse it. In our two tests, that gap lay 0.3 and 0.4 eV above the measured edge of absorption.", "Coordinates of k are in the reciprocal axes of the conventional cell.", "The remaining notes are on the crystal's structure and ground state.", "In a crystal of molecules, the gap in r²SCAN+rVV10 was typically 35 to 45% narrower than by G₀W₀ in our tests.", "With spin–orbit coupling a gap in r²SCAN+rVV10 is usually too narrow, so it needn't be nearer the real one than the gap without."], "caution": "Some of these results are doubtful; see the notes after them.", "values": {"refractive_index_at_long_wavelengths": 1.72, "electronic_permittivity": 2.97, "refractive_index_at_589_nm": 1.76, "refractive_index_at_589_nm_by_polarisation": {"along b": 1.69, "at 34° from a": 1.69, "at 12° from c": 1.89}, "birefringence_at_long_wavelengths": 0.166, "birefringence_at_589_nm": 0.201, "abbe_number": 29, "onset_of_direct_absorption_at_1_per_μm_eV": 4.33, "onset_above_band_gap_eV": 0.15, "onset_of_direct_absorption_at_10_per_μm_eV": 4.42, "direct_absorption_at_589_nm_per_μm": 0, "efficiency_of_an_ideal_solar_cell_0.5_μm_thick_by_direct_absorption_percent": 0.0}, "structure": {"cell": {"a": 12.789, "b": 11.239, "c": 8.984, "beta": 135.34}, "sites": [["Hg", "2a", 0, 0, 0], ["H", "8j", 0.0257, 0.3932, 0.6715], ["H", "8j", 0.1078, 0.3064, 0.2406], ["H", "8j", 0.131, 0.4014, 0.1079], ["H", "8j", 0.1437, 0.2081, 0.7357], ["H", "8j", 0.171, 0.2953, 0.6], ["H", "8j", 0.2, 0.397, 0.942], ["C", "8j", 0.0827, 0.3165, 0.0961], ["C", "8j", 0.1468, 0.3958, 0.7782], ["C", "8j", 0.1986, 0.2879, 0.7468], ["O", "4i", 0.3139, 0, 0.2622], ["O", "8j", 0.1447, 0.2212, 0.0769], ["I", "4i", 0.0761, 0, 0.362]], "relaxed_in": "r²SCAN+rVV10", "starting_structure": "a measured one from the Crystallography Open Database"}, "ground_state": {"method": "r²SCAN+rVV10", "program": "dft", "energy_above_hull_meV_per_atom": 194, "magnetic_order": "none"}, "notes_on_the_results": {"notes": ["Every transition is moved up by 0.80 eV, which makes the least direct gap 4.23 eV, as in HSE06. The band gap in HSE06 is 4.18 eV, and without phonons nothing is absorbed between the two.", "The transition across r²SCAN+rVV10's least direct gap, at the zone-boundary point k = (0, 1, 0), is forbidden or nearly so: its Kane energy 2|p|²/m is under 0.01 eV. The first transition at that point whose mean Kane energy is 1 eV or more lies 1.04 eV higher.", "Some polarisation reaches 1 per μm at 4.32 eV, and at 4.73 eV all of them do, a spread of 0.41 eV. The first polarisation lies at 18° from c and the last perpendicular to the bc plane, 73° apart.", "Up to 11 eV, the mean ε₂, smoothed by 0.1 eV, has 5 peaks, of which the lowest in energy and the most prominent are 0.97 at 4.5 eV, 2.7 at 5.5 eV, 2.8 at 7.8 eV and 2.3 at 9.5 eV.", "Local fields, which are strong in a molecule or a molecular ion, would lower the index most along its bonds, and can halve the birefringence, though they hardly changed a carbonate's. If p, d or f levels of Hg and I form a band edge, spin–orbit coupling mixes them, which can brighten a weak or forbidden transition, though not one that parity forbids, and can shrink the spread between polarisations.", "Spin–orbit coupling, which is left out, narrows the least direct gap by 0.21 eV, and may move the onsets by as much.", "The remaining notes are on the crystal's structure and ground state.", "Its volume ends 6% smaller than in the measured structure from which it began. The calculation leaves out thermal and zero-point expansion."]}, "run_times": {"this_property": ["HSE06 single point with band energies (45 atoms, 16 k-points, bands at 3 k-points): 29 s on 16 vCPUs (Intel Xeon).", "r²SCAN+rVV10 single point with independent-particle optics (45 atoms, 48 k-points, 191 bands, k·p interpolation between the k-points): 65 s on 16 vCPUs (Intel Xeon).", "r²SCAN+rVV10 single point with independent-particle optics (45 atoms, 48 k-points, 1 k-point for the optics, 64 empty bands): 30 s on 16 vCPUs (Intel Xeon).", "Together these used 33 vCPU-minutes."]}}